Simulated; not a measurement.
{"formula": "Ag4AuZn3", "space_group": "Pmm2", "property": "optical response and colour of a metal", "method": {"name": "r²SCAN", "program": "dft", "known_error": "In our tests on 21 metals, its reflectance near 633 nm missed the measured one by 4 percentage points in the median, but by 19 to 28 in copper, TiN and AuAl₂, and in an earlier test by 38 in VN."}, "notes": ["The spectrum is that of independent particles, without local fields or spin–orbit coupling. The free electrons' damping isn't calculated, but taken as 0.1 eV. The transitions between bands are smeared by 0.1 eV, and their lifetimes, which would smooth peaks and dips, are left out.", "A reflectance is a flat surface's at normal incidence, and the colour is that of its mirror reflection in daylight. They and ε are means over polarisations. The film is free-standing and has that mean ε, and the sunlight is AM1.5G. The sphere is far smaller than the wavelength, and a value for a range is a mean over photon energy.", "r²SCAN puts the filled d bands of Ag too high, so any transitions from them begin too low, in a true metal by some tenths of an eV.", "The lowest plasmon is taken as the first energy at which ε₁ rises through zero with an ε₂ under 2, or under 5 if that zero is sharp."], "structure": {"cell": {"a": 2.864, "b": 4.273, "c": 10.574}, "sites": [["Ag", "1a", 0, 0, 0], ["Ag", "1b", 0, 0.5, 0.3308], ["Ag", "1c", 0.5, 0, 0.4803], ["Ag", "1d", 0.5, 0.5, 0.8491], ["Au", "1a", 0, 0, 0.7257], ["Zn", "1b", 0, 0.5, 0.5869], ["Zn", "1c", 0.5, 0, 0.231], ["Zn", "1d", 0.5, 0.5, 0.0986]], "relaxed_in": "r²SCAN", "starting_structure": "a calculated one from the Alexandria database"}, "values": {"unscreened_plasma_energy_of_free_electrons_eV": 7.73, "least_unscreened_plasma_energy_over_polarisations_eV": 7.2, "polarisation_of_plasmon_and_onset": "along b", "lowest_plasmon_eV": null, "interband_onset_eV": null, "reflectance_percent": {"450 nm": 58, "550 nm": 79, "633 nm": 84, "650 nm": 84}, "permittivity_at_633_nm": {"ε1": -20, "ε2": 9.3}, "interband_ε2": {"0.5 eV": 94, "0.75 eV": 43, "1 eV": 22, "1.25 eV": 18, "1.5 eV": 14, "2 eV": 7.9, "3 eV": 7.6, "5 eV": 3.6}, "plasmonic_quality_−ε1/ε2_at_633_nm": 2.1, "colour_CIELAB": {"L*": 91, "a*": -2, "b*": 15, "C*": 15}, "sunlight_absorbed_by_an_opaque_piece_percent": 19, "daylight_through_a_10_nm_film_percent": 37, "width_of_hyperbolic_range_eV": 0.0, "absorption_of_a_small_sphere_in_water_um2_per_um3": {"400 to 700 nm": 22, "700 to 1350 nm": 2.0}, "mean_interband_ε2_from_800_to_2500_nm": 32}, "ground_state": {"method": "r²SCAN", "program": "dft", "energy_above_hull_meV_per_atom": 41, "magnetic_order": "none"}, "notes_on_the_results": {"notes": ["The free electrons' plasma energy is 7.73 eV (7.2 along a, 8.4 along b and 7.5 along c). The plasmon is given for light polarised along b, where the crystal conducts best. That polarisation's ε₁ first rises through zero at 7.18 eV, but with an ε₂ of 2.5 that is too damped to count as a plasmon. With such a loss a zero counts only if its width is under a fifth of its energy, and this one's width is more than that energy. That polarisation has no plasmon up to 23 eV.", "Up to 8 eV, the mean ε₂ of the transitions between bands has a local peak of 7.7 at 2.9 eV. For light polarised along b, the ε₂ of the transitions between bands is already over 1 at 0.3 eV, the lowest energy that is looked at, so no onset is given.", "At 633 nm, depending on the polarisation, it reflects 80% along a, 85% along b and 87% along c, a contrast of 7 points.", "The absorption of a small sphere of it in water has no strong, clear peak between 0.5 and 5 eV, but rises to 127 μm² per μm³ by 5 eV. The sphere's plasmon needs ε₁ near −3.5 and a small ε₂.", "From 7.18 eV to 7.43 eV, ε₁ is negative for one polarisation and positive for another. But to count as hyperbolic it has to be larger in size than ε₂ in both, and no such range is 0.05 eV wide. Within that stretch it comes nearest at 7.30 eV, where ε is −0.03 + 2.4i along a, 0.07 + 2.5i along b and −0.07 + 2.4i along c."]}, "run_times": {"this_property": ["r²SCAN single point with independent-particle optics (8 atoms, 462 k-points, 231-point k-mesh for the optics, 108 bands, k·p interpolation between the k-points): 64 s on 4 vCPUs (AMD EPYC)."]}}